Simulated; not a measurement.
{"formula": "Hf4TiIn3", "space_group": "P4/mmm", "property": "optical response and colour of a metal", "method": {"name": "r²SCAN", "program": "dft", "known_error": "In our tests on 21 metals, its reflectance near 633 nm missed the measured one by 4 percentage points in the median, but by 19 to 28 in copper, TiN and AuAl₂, and in an earlier test by 38 in VN."}, "notes": ["The spectrum is that of independent particles, without local fields or spin–orbit coupling. The free electrons' damping isn't calculated, but taken as 0.1 eV. The transitions between bands are smeared by 0.1 eV, and their lifetimes, which would smooth peaks and dips, are left out.", "A reflectance is a flat surface's at normal incidence, and the colour is that of its mirror reflection in daylight. They and ε are means over polarisations. The film is free-standing and has that mean ε, and the sunlight is AM1.5G. The sphere is far smaller than the wavelength, and a value for a range is a mean over photon energy.", "The lowest plasmon is taken as the first energy at which ε₁ rises through zero with an ε₂ under 2, or under 5 if that zero is sharp. The strongest peak of energy loss can lie far higher. Over 8 eV ε₁ often grazes zero, so the plasmon can be many eV wide, and another zero could have counted. Its energy hasn't been tested against measurement."], "values": {"unscreened_plasma_energy_of_free_electrons_eV": 3.93, "least_unscreened_plasma_energy_over_polarisations_eV": 2.29, "polarisation_of_plasmon_and_onset": "across c", "lowest_plasmon_eV": 14.35, "interband_onset_eV": null, "reflectance_percent": {"450 nm": 50, "550 nm": 49, "633 nm": 48, "650 nm": 49}, "permittivity_at_633_nm": {"ε1": 2.8, "ε2": 17}, "interband_ε2": {"0.5 eV": 62, "0.75 eV": 35, "1 eV": 23, "1.25 eV": 26, "1.5 eV": 26, "2 eV": 17, "3 eV": 15, "5 eV": 10}, "colour_CIELAB": {"L*": 75, "a*": 0, "b*": -1, "C*": 1}, "sunlight_absorbed_by_an_opaque_piece_percent": 45, "daylight_through_a_10_nm_film_percent": 25, "width_of_hyperbolic_range_eV": 0.0, "absorption_of_a_small_sphere_in_water_um2_per_um3": {"400 to 700 nm": 14, "700 to 1350 nm": 5.7}, "mean_interband_ε2_from_800_to_2500_nm": 31}, "structure": {"cell": {"a": 3.079, "c": 17.787}, "sites": [["Hf", "2g", 0, 0, 0.1169], ["Hf", "2g", 0, 0, 0.3753], ["Ti", "1c", 0.5, 0.5, 0], ["In", "1d", 0.5, 0.5, 0.5], ["In", "2h", 0.5, 0.5, 0.2485]], "relaxed_in": "r²SCAN", "starting_structure": "a calculated one from the Alexandria database"}, "ground_state": {"method": "r²SCAN", "program": "dft", "energy_above_hull_meV_per_atom": 43, "magnetic_order": "none"}, "notes_on_the_results": {"notes": ["The free electrons' plasma energy is 3.93 eV (4.5 across c and 2.3 along c). The plasmon is given for light polarised across c, where the crystal conducts best. That polarisation's ε₁ first rises through zero at 1.12 eV, but with an ε₂ of 24 that is too damped to count as a plasmon. The lowest zero that is sharp, or has little loss, is the plasmon at 14.35 eV.", "For light polarised across c, the ε₂ of the transitions between bands is already over 1 at 0.3 eV, the lowest energy that is looked at, so no onset is given. A clear window, in which it stays under 1 just above the plasmon, is looked for only where the plasmon lies under 5 eV.", "At 633 nm, depending on the polarisation, it reflects 49% across c and 46% along c, a contrast of 2 points by the unrounded values.", "The absorption of a small sphere of it in water has no strong, clear peak between 0.5 and 5 eV, but rises to 51 μm² per μm³ by 5 eV. The sphere's plasmon needs ε₁ near −3.5 and a small ε₂.", "From 4.18 eV to 4.53 eV, ε₁ is negative for one polarisation and positive for another, and that is the widest of several such stretches. But to count as hyperbolic it has to be larger in size than ε₂ in both, and no such range is 0.05 eV wide. Within that stretch it comes nearest at 4.36 eV, where ε is −2.3 + 14i across c and 0.78 + 11i along c."]}, "run_times": {"this_property": ["r²SCAN single point with independent-particle optics (8 atoms, 392 k-points, 153 bands, k·p interpolation between the k-points): 1.8 min on 4 vCPUs (AMD EPYC)."]}}